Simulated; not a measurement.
{"pair": "N–As", "atomic_numbers": [7, 33], "series": ["Short-range repulsion between N and another atom", "Short-range repulsion between As and another atom"], "about": "The energy of two neutral atoms as they're pushed together, over that of the separate atoms in the same method. It sets how an ion scatters and slows in plasma etching, sputtering and implantation. Each value is that of the lowest electronic state found with the nuclei at rest. A real collision can be too fast to stay in that state, and can eject electrons, and in a solid the neighbours change the last few eV.", "method": "All-electron calculations in PySCF, spin-unrestricted, with scalar relativity (spin-free X2C), Gaussian nuclei, density fitting and no spin–orbit coupling. The basis is Dyall's uncontracted all-electron triple-zeta one, to which we added even-tempered diffuse functions, and d and f functions in its gaps. It has no counterpoise correction. Of the functionals, r²SCAN is the main one, and only ωB97M-V has a term for dispersion.", "search": "At each distance r²SCAN searched the spins and the numbers of filled σ, π, δ and φ orbitals, in the like double-zeta basis, with real orbitals and the symmetry C2v. It moved one electron at a time, tried the neighbouring distances' configurations and orbitals, and tried opposite spins on the two atoms. The other methods ranked up to twelve of its configurations within 2 eV of its lowest, in that basis. Its own lowest few and each of theirs were then run in the triple-zeta basis, where each method gives its lowest. They all start from r²SCAN's orbitals, so they can miss a state that it puts higher or lacks, as where Hartree–Fock would part the two spins further, or slide into another of the same symmetry. No solution's stability was tested, so one may be a saddle point, and too high. For each free atom, up to eight within 2 eV were run in every method. A d-block atom was also run from every high-spin filling of its s and d orbitals, and of their hybrids. Under about 100 eV, Hartree–Fock then made a like search of its own for the pair, and gives the lower of its two results. MP2 and CCSD(T) weren't run on that search's states.", "correlated_methods": "CCSD(T) is unrestricted MP2 in the triple-zeta basis, plus the difference between CCSD(T) and MP2 in the double-zeta one, without its highest empty orbitals. For the pair it's the lowest over the configurations that are lowest in r²SCAN, ωB97M-V or MP2. A run with an amplitude over 0.6 has broken down, and isn't counted, for the pair or for an atom. CCSD(T) also needs the same Hartree–Fock determinant in both bases. So under 100 eV it isn't given where a jump in the difference between their MP2 correlation energies suggests otherwise, as at about 0.2% of points. MP2 and CCSD(T) correlate the outer 30 of the 40 electrons, and are given only at distances where a gap still lies between those and the rest. In MP2 tests of four heavy pairs that freeze shallow shells, that raised the repulsion by up to 4% at 20 to 110 eV, and by up to 16% at a few eV.", "formulas": "ZBL, Kr–C and Molière aren't calculations of this pair. They're the general screened Coulomb formulas that simulators of sputtering and implantation use, with the last two on Firsov's screening length, as in SDTrimSP's manual (Mutzke et al., report IPP 2019-02).", "numerical_checks": "A sample of 89 pairs was searched again, about twice as widely. Atoms with open d shells are the hardest to search, and there is one such atom in 39 of those pairs, and two in 14. Of the sample's 1845 distances, the second search was over 0.05 eV lower at 5 (at worst by 0.08 eV, for Mg–La at 2.2 Å, or 4% of its energy of 2.11 eV), and the first at 4 (at worst by 0.12 eV, for Br–Zr at 2 Å, or 7.1% of its energy of -1.67 eV). At 24 test geometries of 12 pairs, a much finer grid, exact integrals on the same density, and dropping fewer nearly dependent functions each moved r²SCAN's repulsion by at most 0.004 eV, and at most 0.7%.", "lab_check": "This sort of pair hasn't been checked against measurements, which we have only for pairs of noble gases. Pairs of noble gases missed our check against 26 curves of 14 pairs, which were fitted to the scattering of fast beams between 1954 and 1974, and mostly come from one review (Leonas, Sov. Phys. Usp. 15, 266 (1973)). At the middles of those curves, from 0.4 to 78 eV, r²SCAN's closest approach is off by a mean 5.4% (the mark was 5%, the signed mean is +3.7% and the worst 13%), CCSD(T)'s by 5.4% and the ZBL formula's by 9.7%. In its changes between pairs, of a mean 0.61 Å, r²SCAN is off by 21% (the mark was a third), with the right sign in 219 of the 222 over 0.1 Å.", "doubts": ["Some of these results are doubtful; see the notes after them."], "free_atoms_in_r²SCAN": {"N": {"spin": 3, "highest_filled_level_eV": -8.89}, "As": {"spin": 3, "highest_filled_level_eV": -6.31}}, "energies_eV": [{"distance_Å": 0.125, "r²SCAN": 10919.4, "LDA": 10910.4, "PBE0": 10918.2, "ωB97M-V": 10920.6, "Hartree–Fock": 10923.9, "MP2": 10920.9, "CCSD(T)": 10920.7, "ZBL": 10976.2, "Kr–C": 11070.7, "Molière": 10598.0}, {"distance_Å": 0.15, "r²SCAN": 7858.1, "LDA": 7849.9, "PBE0": 7857.0, "ωB97M-V": 7859.0, "Hartree–Fock": 7861.2, "MP2": 7858.7, "CCSD(T)": 7858.4, "ZBL": 7971.0, "Kr–C": 8048.8, "Molière": 7717.3}, {"distance_Å": 0.2, "r²SCAN": 4478.2, "LDA": 4471.0, "PBE0": 4477.3, "ωB97M-V": 4479.0, "Hartree–Fock": 4480.6, "MP2": 4478.0, "CCSD(T)": 4477.8, "ZBL": 4618.5, "Kr–C": 4700.2, "Molière": 4533.7}, {"distance_Å": 0.25, "r²SCAN": 2833.2, "LDA": 2826.0, "PBE0": 2832.5, "ωB97M-V": 2834.1, "Hartree–Fock": 2836.6, "MP2": 2833.4, "CCSD(T)": 2833.2, "ZBL": 2904.2, "Kr–C": 2992.1, "Molière": 2924.6}, {"distance_Å": 0.3, "r²SCAN": 1929.1, "LDA": 1921.8, "PBE0": 1929.2, "ωB97M-V": 1930.8, "Hartree–Fock": 1936.4, "MP2": 1931.5, "CCSD(T)": 1931.7, "ZBL": 1929.0, "Kr–C": 2014.1, "Molière": 2011.0}, {"distance_Å": 0.35, "r²SCAN": 1324.8, "LDA": 1318.5, "PBE0": 1324.5, "ωB97M-V": 1325.6, "Hartree–Fock": 1330.7, "MP2": 1325.8, "CCSD(T)": 1326.1, "ZBL": 1334.0, "Kr–C": 1410.0, "Molière": 1447.5}, {"distance_Å": 0.4, "r²SCAN": 920.6, "LDA": 915.3, "PBE0": 920.3, "ωB97M-V": 921.0, "Hartree–Fock": 925.0, "MP2": 920.8, "CCSD(T)": 921.1, "ZBL": 952.0, "Kr–C": 1016.6, "Molière": 1077.3}, {"distance_Å": 0.45, "r²SCAN": 654.9, "LDA": 650.3, "PBE0": 654.7, "ωB97M-V": 655.3, "Hartree–Fock": 658.8, "MP2": 655.1, "CCSD(T)": 655.3, "ZBL": 696.9, "Kr–C": 750.1, "Molière": 822.1}, {"distance_Å": 0.5, "r²SCAN": 477.0, "LDA": 473.1, "PBE0": 477.0, "ωB97M-V": 477.6, "Hartree–Fock": 480.7, "MP2": 477.2, "CCSD(T)": 477.6, "ZBL": 521.0, "Kr–C": 564.1, "Molière": 639.2}, {"distance_Å": 0.6, "r²SCAN": 269.1, "LDA": 265.8, "PBE0": 269.2, "ωB97M-V": 269.8, "Hartree–Fock": 273.1, "MP2": 269.6, "CCSD(T)": 270.0, "ZBL": 306.1, "Kr–C": 334.0, "Molière": 402.5}, {"distance_Å": 0.7, "r²SCAN": 162.1, "LDA": 159.1, "PBE0": 162.2, "ωB97M-V": 162.6, "Hartree–Fock": 166.0, "MP2": 162.6, "CCSD(T)": 163.0, "ZBL": 189.4, "Kr–C": 207.6, "Molière": 262.9}, {"distance_Å": 0.8, "r²SCAN": 99.52, "LDA": 96.32, "PBE0": 99.42, "ωB97M-V": 99.52, "Hartree–Fock": 104.2, "MP2": 99.24, "CCSD(T)": 100.0, "ZBL": 121.7, "Kr–C": 133.9, "Molière": 176.0}, {"distance_Å": 0.9, "r²SCAN": 58.51, "LDA": 55.63, "PBE0": 58.41, "ωB97M-V": 58.4, "Hartree–Fock": 63.23, "MP2": 58.09, "CCSD(T)": 58.87, "ZBL": 80.56, "Kr–C": 89.02, "Molière": 119.9}, {"distance_Å": 1.0, "r²SCAN": 32.04, "LDA": 29.49, "PBE0": 31.96, "ωB97M-V": 31.86, "Hartree–Fock": 36.45, "MP2": 31.63, "CCSD(T)": 32.32, "ZBL": 54.6, "Kr–C": 60.57, "Molière": 82.79}, {"distance_Å": 1.1, "r²SCAN": 15.55, "LDA": 13.27, "PBE0": 15.5, "ωB97M-V": 15.34, "Hartree–Fock": 19.74, "MP2": 15.18, "CCSD(T)": 15.78, "ZBL": 37.74, "Kr–C": 41.99, "Molière": 57.76}, {"distance_Å": 1.2, "r²SCAN": 5.675, "LDA": 3.581, "PBE0": 5.643, "ωB97M-V": 5.454, "Hartree–Fock": 9.766, "MP2": 5.312, "CCSD(T)": 5.855, "ZBL": 26.52, "Kr–C": 29.54, "Molière": 40.64}, {"distance_Å": 1.3, "r²SCAN": 0.026, "LDA": -1.943, "PBE0": 0.018, "ωB97M-V": -0.181, "Hartree–Fock": 4.135, "MP2": -0.353, "CCSD(T)": 0.163, "ZBL": 18.92, "Kr–C": 21.04, "Molière": 28.8}, {"distance_Å": 1.4, "r²SCAN": -2.973, "LDA": -4.868, "PBE0": -2.953, "ωB97M-V": -3.143, "Hartree–Fock": 1.248, "MP2": -3.407, "CCSD(T)": -2.882, "ZBL": 13.68, "Kr–C": 15.13, "Molière": 20.53}, {"distance_Å": 1.5, "r²SCAN": -4.338, "LDA": -6.195, "PBE0": -4.283, "ωB97M-V": -4.448, "Hartree–Fock": -0.149, "MP2": -4.872, "CCSD(T)": -4.301, "ZBL": 10.01, "Kr–C": 10.97, "Molière": 14.71}], "closest_approach": {"about": "The turning point of a head-on collision with that energy in the centre-of-mass frame, by interpolating each method's energies.", "values": [{"energy_eV": 1, "distance_Å": {"r²SCAN": 1.278, "LDA": 1.239, "PBE0": 1.277, "ωB97M-V": 1.273, "Hartree–Fock": 1.411, "MP2": 1.27, "CCSD(T)": 1.281, "ZBL": 2.366, "Kr–C": 2.296, "Molière": 2.347}, "formulas'_errors_in_%_of_r²SCAN's_distance": {"ZBL": 85.2, "Kr–C": 79.7, "Molière": 83.7}, "of_the_methods_but_Hartree–Fock": {"spread_in_%_of_r²SCAN's_distance": 3.2, "against_ZBL": "all stop the atoms closer together"}}, {"energy_eV": 3, "distance_Å": {"r²SCAN": 1.24, "LDA": 1.208, "PBE0": 1.24, "ωB97M-V": 1.236, "Hartree–Fock": 1.333, "MP2": 1.234, "CCSD(T)": 1.243, "ZBL": 1.924, "Kr–C": 1.922, "Molière": 1.994}, "formulas'_errors_in_%_of_r²SCAN's_distance": {"ZBL": 55.1, "Kr–C": 55.0, "Molière": 60.8}, "of_the_methods_but_Hartree–Fock": {"spread_in_%_of_r²SCAN's_distance": 2.8, "against_ZBL": "all stop the atoms closer together"}}, {"energy_eV": 10, "distance_Å": {"r²SCAN": 1.149, "LDA": 1.128, "PBE0": 1.149, "ωB97M-V": 1.147, "Hartree–Fock": 1.197, "MP2": 1.146, "CCSD(T)": 1.152, "ZBL": 1.5, "Kr–C": 1.529, "Molière": 1.617}, "formulas'_errors_in_%_of_r²SCAN's_distance": {"ZBL": 30.5, "Kr–C": 33.0, "Molière": 40.7}, "of_the_methods_but_Hartree–Fock": {"spread_in_%_of_r²SCAN's_distance": 2.0, "against_ZBL": "all stop the atoms closer together"}}, {"energy_eV": 30, "distance_Å": {"r²SCAN": 1.01, "LDA": 0.997, "PBE0": 1.01, "ωB97M-V": 1.009, "Hartree–Fock": 1.033, "MP2": 1.008, "CCSD(T)": 1.011, "ZBL": 1.165, "Kr–C": 1.196, "Molière": 1.288}, "formulas'_errors_in_%_of_r²SCAN's_distance": {"ZBL": 15.3, "Kr–C": 18.4, "Molière": 27.5}, "of_the_methods_but_Hartree–Fock": {"spread_in_%_of_r²SCAN's_distance": 1.4, "against_ZBL": "all stop the atoms closer together"}}, {"energy_eV": 100, "distance_Å": {"r²SCAN": 0.799, "LDA": 0.793, "PBE0": 0.799, "ωB97M-V": 0.799, "Hartree–Fock": 0.809, "MP2": 0.798, "CCSD(T)": 0.8, "ZBL": 0.847, "Kr–C": 0.871, "Molière": 0.949}, "formulas'_errors_in_%_of_r²SCAN's_distance": {"ZBL": 6.0, "Kr–C": 9.0, "Molière": 18.7}, "of_the_methods_but_Hartree–Fock": {"spread_in_%_of_r²SCAN's_distance": 0.9, "against_ZBL": "all stop the atoms closer together"}}, {"energy_eV": 300, "distance_Å": {"r²SCAN": 0.58, "LDA": 0.578, "PBE0": 0.58, "ωB97M-V": 0.58, "Hartree–Fock": 0.582, "MP2": 0.58, "CCSD(T)": 0.58, "ZBL": 0.604, "Kr–C": 0.622, "Molière": 0.668}, "formulas'_errors_in_%_of_r²SCAN's_distance": {"ZBL": 4.2, "Kr–C": 7.2, "Molière": 15.2}, "of_the_methods_but_Hartree–Fock": {"spread_in_%_of_r²SCAN's_distance": 0.5, "against_ZBL": "all stop the atoms closer together"}}, {"energy_eV": 1000, "distance_Å": {"r²SCAN": 0.3884, "LDA": 0.3876, "PBE0": 0.3883, "ωB97M-V": 0.3884, "Hartree–Fock": 0.389, "MP2": 0.3884, "CCSD(T)": 0.3884, "ZBL": 0.3924, "Kr–C": 0.4026, "Molière": 0.4134}, "formulas'_errors_in_%_of_r²SCAN's_distance": {"ZBL": 1.1, "Kr–C": 3.7, "Molière": 6.4}, "of_the_methods_but_Hartree–Fock": {"spread_in_%_of_r²SCAN's_distance": 0.2, "against_ZBL": "all stop the atoms closer together"}}, {"energy_eV": 3000, "distance_Å": {"r²SCAN": 0.2432, "LDA": 0.2429, "PBE0": 0.2432, "ωB97M-V": 0.2432, "Hartree–Fock": 0.2433, "MP2": 0.2432, "CCSD(T)": 0.2432, "ZBL": 0.2463, "Kr–C": 0.2497, "Molière": 0.2469}, "formulas'_errors_in_%_of_r²SCAN's_distance": {"ZBL": 1.3, "Kr–C": 2.7, "Molière": 1.5}, "of_the_methods_but_Hartree–Fock": {"spread_in_%_of_r²SCAN's_distance": 0.1, "against_ZBL": "all stop the atoms closer together"}}]}, "momentum_transfer_cross_section": {"about": "The classical scattering integral of 1 − cos θ over the impact area, at that energy in the centre-of-mass frame, by our own quadrature. A calculated curve counts only where it's positive, so the pair's attraction is left out. The nuclear stopping is the energy that the moving atom loses to one at rest, integrated over the impact area, and so is that area times half its loss in a head-on collision. It's for the elements' mean masses, and leaves out electronic stopping.", "values": [{"energy_eV": 100, "area_Å²": {"r²SCAN": 2.4, "LDA": 2.36, "PBE0": 2.39, "ωB97M-V": 2.4, "Hartree–Fock": 2.46, "MP2": 2.39, "CCSD(T)": 2.4, "ZBL": 2.77, "Kr–C": 2.93, "Molière": 3.46}, "formulas'_errors_in_%_of_r²SCAN's_area": {"ZBL": 15.5, "Kr–C": 22.3, "Molière": 44.5}, "nuclear_stopping": {"N on As": {"energy_in_the_laboratory_eV": 119, "eV_Å²": {"r²SCAN": 75.5, "ZBL": 87.2}}, "As on N": {"energy_in_the_laboratory_eV": 635, "eV_Å²": {"r²SCAN": 404.0, "ZBL": 466.0}}}}, {"energy_eV": 300, "area_Å²": {"r²SCAN": 1.36, "LDA": 1.35, "PBE0": 1.36, "ωB97M-V": 1.36, "Hartree–Fock": 1.37, "MP2": 1.36, "CCSD(T)": 1.36, "ZBL": 1.47, "Kr–C": 1.55, "Molière": 1.83}, "formulas'_errors_in_%_of_r²SCAN's_area": {"ZBL": 7.8, "Kr–C": 14.3, "Molière": 34.6}, "nuclear_stopping": {"N on As": {"energy_in_the_laboratory_eV": 356, "eV_Å²": {"r²SCAN": 129.0, "ZBL": 139.0}}, "As on N": {"energy_in_the_laboratory_eV": 1905, "eV_Å²": {"r²SCAN": 688.0, "ZBL": 741.0}}}}, {"energy_eV": 1000, "area_Å²": {"r²SCAN": 0.628, "LDA": 0.625, "PBE0": 0.628, "ωB97M-V": 0.629, "Hartree–Fock": 0.63, "MP2": 0.629, "CCSD(T)": 0.629, "ZBL": 0.655, "Kr–C": 0.692, "Molière": 0.765}, "formulas'_errors_in_%_of_r²SCAN's_area": {"ZBL": 4.2, "Kr–C": 10.2, "Molière": 21.8}, "nuclear_stopping": {"N on As": {"energy_in_the_laboratory_eV": 1187, "eV_Å²": {"r²SCAN": 198.0, "ZBL": 206.0}}, "As on N": {"energy_in_the_laboratory_eV": 6349, "eV_Å²": {"r²SCAN": 1060.0, "ZBL": 1100.0}}}}, {"energy_eV": 3000, "area_Å²": {"r²SCAN": 0.275, "LDA": 0.274, "PBE0": 0.275, "ωB97M-V": 0.275, "Hartree–Fock": 0.276, "MP2": 0.275, "CCSD(T)": 0.275, "ZBL": 0.277, "Kr–C": 0.289, "Molière": 0.294}, "formulas'_errors_in_%_of_r²SCAN's_area": {"ZBL": 0.8, "Kr–C": 5.0, "Molière": 6.8}, "nuclear_stopping": {"N on As": {"energy_in_the_laboratory_eV": 3561, "eV_Å²": {"r²SCAN": 260.0, "ZBL": 262.0}}, "As on N": {"energy_in_the_laboratory_eV": 19047, "eV_Å²": {"r²SCAN": 1390.0, "ZBL": 1400.0}}}}]}, "electronic_states": {"about": "In r²SCAN. The screening is the energy as a share of the bare nuclei's repulsion. The spin is the excess of electrons with one spin over those with the other, or 2S. Where S² is well over S(S + 1), the determinant mixes several spin states, and its spin needn't be the true ground state's. Other methods' spins are given where their lowest configuration's differs. A dipole is positive if the second atom's end is. The next configuration's energy is over the lowest's, and is given only where one that was run lies within 1 eV. It has to differ in its numbers of σ, π, δ or φ electrons, or of doubly filled orbitals.", "values": [{"distance_Å": 0.125, "screening": 0.41, "electrons": "19 σ, 17 π, 4 δ", "spin": 2, "S²": 2.0, "highest_filled_level_eV": -2.94, "dipole_D": 1.72, "next_configuration_eV": 0.25, "starts_tried": 16}, {"distance_Å": 0.15, "screening": 0.354, "electrons": "18 σ, 18 π, 4 δ", "spin": 2, "S²": 2.0, "highest_filled_level_eV": -1.84, "dipole_D": -4.62, "next_configuration_eV": 0.11, "starts_tried": 17}, {"distance_Å": 0.2, "screening": 0.269, "electrons": "18 σ, 18 π, 4 δ", "spin": 2, "S²": 2.0, "highest_filled_level_eV": -2.3, "dipole_D": -3.64, "next_configuration_eV": 0.59, "starts_tried": 15}, {"distance_Å": 0.25, "screening": 0.213, "electrons": "18 σ, 18 π, 4 δ", "spin": 2, "S²": 2.0, "highest_filled_level_eV": -2.65, "dipole_D": -2.67, "next_configuration_eV": 0.81, "starts_tried": 17}, {"distance_Å": 0.3, "screening": 0.174, "electrons": "18 σ, 18 π, 4 δ", "spin": 2, "S²": 2.01, "highest_filled_level_eV": -2.54, "dipole_D": -2.17, "next_configuration_eV": 0.35, "starts_tried": 17}, {"distance_Å": 0.35, "screening": 0.139, "electrons": "20 σ, 16 π, 4 δ", "spin": 0, "S²": 0.0, "highest_filled_level_eV": -2.89, "dipole_D": 2.82, "next_configuration_eV": 0.81, "starts_tried": 13}, {"distance_Å": 0.4, "screening": 0.111, "electrons": "20 σ, 16 π, 4 δ", "spin": 0, "S²": 0.08, "highest_filled_level_eV": -2.9, "dipole_D": 3.49, "next_configuration_eV": 0.61, "starts_tried": 13}, {"distance_Å": 0.45, "screening": 0.0886, "electrons": "20 σ, 16 π, 4 δ", "spin": 0, "S²": 0.39, "highest_filled_level_eV": -2.85, "dipole_D": 3.35, "next_configuration_eV": 0.12, "starts_tried": 16}, {"distance_Å": 0.5, "screening": 0.0717, "electrons": "19 σ, 17 π, 4 δ", "spin": 2, "S²": 2.0, "highest_filled_level_eV": -2.92, "dipole_D": 1.77, "next_configuration_eV": 0.2, "starts_tried": 17}, {"distance_Å": 0.6, "screening": 0.0485, "electrons": "18 σ, 18 π, 4 δ", "spin": 2, "S²": 2.0, "highest_filled_level_eV": -2.43, "dipole_D": -4.02, "next_configuration_eV": 0.7, "starts_tried": 15}, {"distance_Å": 0.7, "screening": 0.0341, "electrons": "18 σ, 18 π, 4 δ", "spin": 2, "S²": 2.01, "highest_filled_level_eV": -2.68, "dipole_D": -3.36, "next_configuration_eV": 0.12, "starts_tried": 13}, {"distance_Å": 0.8, "screening": 0.0239, "electrons": "20 σ, 16 π, 4 δ", "spin": 0, "S²": 0.0, "highest_filled_level_eV": -2.84, "dipole_D": -0.29, "spin_in_other_methods": {"Hartree–Fock": 2}, "next_configuration_eV": 0.33, "starts_tried": 11}, {"distance_Å": 0.9, "screening": 0.0158, "electrons": "20 σ, 16 π, 4 δ", "spin": 0, "S²": 0.0, "highest_filled_level_eV": -4.04, "dipole_D": 1.1, "starts_tried": 8}, {"distance_Å": 1.0, "screening": 0.00963, "electrons": "20 σ, 16 π, 4 δ", "spin": 0, "S²": 0.0, "highest_filled_level_eV": -5.29, "dipole_D": 1.85, "starts_tried": 5}, {"distance_Å": 1.1, "screening": 0.00514, "electrons": "20 σ, 16 π, 4 δ", "spin": 0, "S²": 0.0, "highest_filled_level_eV": -6.19, "dipole_D": 2.26, "starts_tried": 5}, {"distance_Å": 1.2, "screening": 0.00205, "electrons": "20 σ, 16 π, 4 δ", "spin": 0, "S²": 0.0, "highest_filled_level_eV": -6.77, "dipole_D": 2.53, "starts_tried": 6}, {"distance_Å": 1.3, "screening": 1.03e-05, "electrons": "20 σ, 16 π, 4 δ", "spin": 0, "S²": 0.0, "highest_filled_level_eV": -7.15, "dipole_D": 2.71, "starts_tried": 6}, {"distance_Å": 1.4, "screening": -0.00125, "electrons": "20 σ, 16 π, 4 δ", "spin": 0, "S²": 0.0, "highest_filled_level_eV": -7.42, "dipole_D": 2.83, "starts_tried": 6}, {"distance_Å": 1.5, "screening": -0.00196, "electrons": "20 σ, 16 π, 4 δ", "spin": 0, "S²": 0.0, "highest_filled_level_eV": -7.61, "dipole_D": 2.91, "starts_tried": 6}]}, "convergence_with_the_basis": [{"distance_Å": 0.25, "r²SCAN_eV": {"double_zeta": 2854.6, "triple_zeta": 2833.2, "quadruple_zeta": 2832.1}, "triple_over_quadruple_in_%": 0.0}, {"distance_Å": 0.6, "r²SCAN_eV": {"double_zeta": 272.0, "triple_zeta": 269.1, "quadruple_zeta": 268.8}, "triple_over_quadruple_in_%": 0.1}, {"distance_Å": 1.0, "r²SCAN_eV": {"double_zeta": 32.46, "triple_zeta": 32.04, "quadruple_zeta": 31.95}, "triple_over_quadruple_in_%": 0.3}, {"distance_Å": 1.2, "r²SCAN_eV": {"double_zeta": 5.848, "triple_zeta": 5.675, "quadruple_zeta": 5.647}, "triple_over_quadruple_in_%": 0.5}], "against_VASP": {"about": "How close VASP's PAW files can come. These are other runs than those above: r²SCAN without spin and with Fermi smearing of 0.3 eV, for the pair and its atoms, so that both codes treat spin and occupations alike. The values are free energies. VASP had its PBE-made files, a cubic box of 11 Å and the stated cutoff. Its error is against PySCF with all electrons, and includes those of its frozen cores, its overlapping spheres, its cutoff and its box, and that of PySCF's basis. The box's reached 3.5% in tests with Cs, at 3 eV. VASP's error is given as a percentage only where the all-electron repulsion is over 3 eV. A null is a run that didn't converge or finish, as VASP's may not where its spheres overlap far.", "values": [{"distance_Å": 0.7, "all_electrons_eV": 158.0, "VASP_eV": {"N and As at 400 eV": 134.6, "N and As_d at 400 eV": 205.1, "N_h_GW and As_sv_GW at 900 eV": 181.9}, "error_in_%": {"N and As at 400 eV": -14.8, "N and As_d at 400 eV": 29.8, "N_h_GW and As_sv_GW at 900 eV": 15.2}}, {"distance_Å": 0.8, "all_electrons_eV": 95.24, "VASP_eV": {"N and As at 400 eV": 83.98, "N and As_d at 400 eV": 115.2, "N_h_GW and As_sv_GW at 900 eV": 102.5}, "error_in_%": {"N and As at 400 eV": -11.8, "N and As_d at 400 eV": 21.0, "N_h_GW and As_sv_GW at 900 eV": 7.6}}, {"distance_Å": 0.9, "all_electrons_eV": 54.39, "VASP_eV": {"N and As at 400 eV": 49.64, "N and As_d at 400 eV": 61.74, "N_h_GW and As_sv_GW at 900 eV": 56.53}, "error_in_%": {"N and As at 400 eV": -8.7, "N and As_d at 400 eV": 13.5, "N_h_GW and As_sv_GW at 900 eV": 3.9}}, {"distance_Å": 1.0, "all_electrons_eV": 27.93, "VASP_eV": {"N and As at 400 eV": 26.59, "N and As_d at 400 eV": 29.95, "N_h_GW and As_sv_GW at 900 eV": 28.66}, "error_in_%": {"N and As at 400 eV": -4.8, "N and As_d at 400 eV": 7.2, "N_h_GW and As_sv_GW at 900 eV": 2.6}}, {"distance_Å": 1.1, "all_electrons_eV": 11.44, "VASP_eV": {"N and As at 400 eV": 11.46, "N and As_d at 400 eV": 11.52, "N_h_GW and As_sv_GW at 900 eV": 11.67}, "error_in_%": {"N and As at 400 eV": 0.1, "N and As_d at 400 eV": 0.7, "N_h_GW and As_sv_GW at 900 eV": 2.0}}, {"distance_Å": 1.2, "all_electrons_eV": 1.566, "VASP_eV": {"N and As at 400 eV": 1.929, "N and As_d at 400 eV": 1.237, "N_h_GW and As_sv_GW at 900 eV": 1.633}}, {"distance_Å": 1.3, "all_electrons_eV": -4.083, "VASP_eV": {"N and As at 400 eV": -3.739, "N and As_d at 400 eV": -4.313, "N_h_GW and As_sv_GW at 900 eV": -4.053}}, {"distance_Å": 1.4, "all_electrons_eV": -7.082, "VASP_eV": {"N and As at 400 eV": -6.85, "N and As_d at 400 eV": -7.162, "N_h_GW and As_sv_GW at 900 eV": -7.061}}, {"distance_Å": 1.5, "all_electrons_eV": -8.447, "VASP_eV": {"N and As at 400 eV": -8.322, "N and As_d at 400 eV": -8.446, "N_h_GW and As_sv_GW at 900 eV": -8.43}}, {"distance_Å": 1.6, "all_electrons_eV": -8.821, "VASP_eV": {"N and As at 400 eV": -8.771, "N and As_d at 400 eV": -8.795, "N_h_GW and As_sv_GW at 900 eV": -8.806}}, {"distance_Å": 1.8, "all_electrons_eV": -8.071, "VASP_eV": {"N and As at 400 eV": -8.072, "N and As_d at 400 eV": -8.05, "N_h_GW and As_sv_GW at 900 eV": -8.064}}]}, "notes_on_the_results": {"doubts": ["At 0.45 Å a coupled-cluster amplitude is over 0.25, so one determinant describes the pair poorly, and MP2 and CCSD(T) are less sure there."]}, "run_times": ["a free atom's levels in PySCF, in r²SCAN and then Hartree–Fock, to choose its frozen core, 2 runs (1 atoms): 2 to 3 s each on 16 vCPUs (AMD EPYC, Intel Xeon).", "all-electron runs of a free atom in PySCF: a search of its configurations in r²SCAN, and then LDA, PBE0, ωB97M-V, Hartree–Fock, MP2 and CCSD(T), 2 runs (1 atoms): 9 to 35 s each on 16 vCPUs (AMD EPYC).", "all-electron runs of the pair at each distance in PySCF: a search of its configurations in r²SCAN, and then LDA, PBE0, ωB97M-V, Hartree–Fock, MP2 and CCSD(T) (2 atoms): 1,964 s on 16 vCPUs (Intel Xeon).", "a search of the pair's configurations, in all-electron Hartree–Fock in PySCF (2 atoms): 56 s on 16 vCPUs (AMD EPYC).", "all-electron r²SCAN single points without spin in PySCF, of the pair and its atoms (2 atoms): 46 s on 16 vCPUs (AMD EPYC)."]}